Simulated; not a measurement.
{"film": "amorphous In–Ga–Zn oxide (In:Ga:Zn = 4:1:1)", "defect": "one added H", "method": "Plane-wave PAW DFT in VASP 6.6.1, with the potentials In_d, Ga_d_GW, Zn, O and H, at 450 eV, in a periodic amorphous cell of about 72 metal atoms, made self-consistent at the one k-point (¼, ¼, ¼). Each run begins with a rough one in PBEsol, which in a charged cell gives a BRMIX warning, as it starts from neutral atoms. Every run is a single point at a structure that r²SCAN relaxed in our DFT code, in a cell that a learned potential had quenched. A defect's structure is a minimum from a search about one site. It needn't be the lowest there, nor its charge the stable one. The cell has one defect for about 100 O, and a uniform background cancels any charge. Its O are matched to the perfect film's by the least movement, which also names any vacant site, and a distance from the defect is from the nearest of that site and its H. r²SCAN and LAK are meta-GGAs, and HSE06 is a screened hybrid. A shift is a core electron's binding energy, as XPS sees it, less its element's mean in the perfect cell. An initial-state shift has no hole, and is that of the depth of r²SCAN's 1s level, for the metals too. A shift with the hole comes from the cost in total energy of taking an electron from one atom's O 1s, In 3d, Ga 2p or Zn 2p shell and out of the cell, while the valence electrons relax, without spin, and the atoms and the other core electrons are held. That cost less the 1s level's depth is set against its mean over eight O, or two atoms of that metal, drawn at random from the perfect cell, and the difference is added to the initial-state shift. A defect's cell is aligned with the perfect one on the levels of the half of the atoms that lie furthest from the defect. The atoms described are any hydroxyl's O, the nearest metal to any H on metal and, where electrons are trapped, the nearby metal or pair of metals whose spheres gain most s electrons in r²SCAN. Beside an H, those must also match the metals that hold the electrons in our DFT code. If that leaves no O or no metal, the most changed one is added, which is that within 4 Å whose 1s level the defect moves most, up or down. In, Ga and Zn count as bonded to O within 2.65, 2.35 and 2.5 Å, and to H within 2.45, 2.2 and 2.25, and H to O within 1.3.", "film's_making": "The film is modelled by 7 cubic, periodic and stoichiometric cells of 174 atoms, with no surface and no hydrogen of their own. A learned potential cooled each from a melt, at 10 K/ps from 1,900 to 700 K, at no pressure. 1 more of this film's cells was dropped for beginning to crystallise. r²SCAN relaxed the cells to zero pressure, though a cube keeps a shear stress of about 1 GPa, and aged them: it put a vacancy (neutral, and +2) or a proton at each O, or a hydride beside each metal atom, relaxed, undid that and relaxed again, and kept any form that was over 0.04 eV lower with no O–O or metal–metal bond. A wider search can still find lower ones. A sputtered or ALD film isn't made so, and its structure may differ.", "known_errors": "An initial-state shift can have the wrong sign beside a defect: in our first 450 or so defects, r²SCAN's hole added 0.4 to 1.0 eV at a hydroxyl, and took 0.3 to 1.0 eV from a metal with trapped electrons, 0.2 ± 0.1 from a hydride's metal and 0.1 ± 0.2 from an O beside a vacancy. Beside a charged defect that was alone, with no free carriers, the shifts would be roughly 0.2 eV higher for each positive charge and lower for each negative one, which can be 100% of them, and that isn't added. The few drawn atoms leave the zero of the shifts with a hole unsure by about 0.04 eV, or 8% of a shift of 0.5 eV. In five defects' cells, a cutoff of 600 eV or four k-points moved r²SCAN's shifts by at most 0.01 eV, or 2% of their mean size. Between gases, such shifts were within about 5% of those of PySCF with all electrons, though each metal had only two or three gases. No larger cell was tried, and no second code has repeated a film.", "lab_check": "Against hydroxyls' measured O 1s shifts in eight crystalline hydroxides and oxyhydroxides, r²SCAN's were 14% (0.16 eV) off on average, mostly too small, which passes our bar of 25%. LAK's and HSE06's were 12% off. In amorphous InGaZnO₄, ZnGa₂O₄ and ZnAl₂O₄, seven separations of O 1s from a metal's line, less the same in that metal's own oxide, were 92% (0.23 eV) off in r²SCAN, which misses that bar, though the sources themselves scatter by 0.1 to 0.3 eV. The shifts of metal–metal bonds in GaSe and InSe had the right sign and were 33% too small, but are too few for a test. No shift at a vacancy or a hydride was checked.", "series": "XPS shifts: added H atoms in amorphous In–Ga–Zn oxide (In:Ga:Zn = 4:1:1)", "cell": {"name": "cell 2, site 171", "atoms_with_no_defect": "In48 Ga12 Zn12 O102", "side_Å": 13.23, "film's_density_g/cm³": 6.37}, "charge": "−1", "hydrogen_is": "H on metal", "atoms_within_4_Å_of_the_defect_or_described_below,_by_their_numbers_in_this_cell,_xyz_in_Å": "H 174: 0.00 0.00 0.00; In 19: -0.08 1.88 0.18; Zn 60: 1.28 -0.67 1.40; In 29: -1.81 -0.76 0.55; O 164: 1.28 1.31 1.72; O 94: -1.06 -2.14 -0.89; O 129: 1.97 0.75 -1.45; O 117: -2.00 1.28 1.17; O 105: -0.47 -1.39 2.25; O 133: 2.17 -1.93 -0.22; O 93: -0.92 0.29 -2.81; Ga 58: -1.04 -1.49 -2.61; O 155: -3.15 0.15 -0.99; O 171: -0.88 2.74 -1.66; In 28: 0.81 -3.29 -1.05; In 17: 1.05 0.83 -3.31; O 161: 1.58 3.32 -0.67; In 9: 3.32 -0.91 -1.73; Zn 65: 3.17 2.12 -0.81; O 170: 2.47 -1.67 2.54; In 47: -2.52 1.66 -2.56", "about_this_form": ["This form came from a search for H on metal, which usually isn't the lowest at this charge: in r²SCAN a hydroxyl beside a metal–metal bond is often lower."], "atoms": [{"line": "O 1s of atom 129", "is": "the most changed O within 4 Å", "neighbours_(and_how_many_O_each_metal_has)": "Zn at 1.93 Å (4 O), In at 2.07 Å (5 O), In at 2.16 Å (5 O)", "from_the_defect_Å": 2.56, "in_the_perfect_film": "Zn at 2.06 Å (4 O), In at 2.11 Å (5 O), In at 2.31 Å (6 O), In at 2.33 Å (5 O)", "moved_from_there_Å": 0.41, "initial-state_shift_in_r²SCAN_eV": -0.58, "of_which_the_change_from_the_perfect_film_eV": -0.3, "shift_with_the_hole_eV": {"r²SCAN": -0.81, "LAK": -0.85, "HSE06": -0.85}}, {"line": "In 3d of atom 19", "is": "the nearest metal to an H on metal", "neighbours": "O at 2.14, 2.18, 2.18, 2.24 and 2.36 Å; H at 1.89 Å; nearest metal Zn at 3.14 Å", "from_the_defect_Å": 1.89, "in_the_perfect_film": "O at 2.11, 2.15, 2.18, 2.23, 2.28 and 2.31 Å; nearest metal Zn at 3.12 Å", "moved_from_there_Å": 0.23, "initial-state_shift_in_r²SCAN_eV": -0.01, "of_which_the_change_from_the_perfect_film_eV": 0.06, "shift_with_the_hole_eV": {"r²SCAN": -0.16, "LAK": -0.15, "HSE06": -0.18}}], "other_atoms_within_4_Å": {"columns": "the atom (and its neighbours), its distance from the defect in Å, its initial-state shift in r²SCAN, and the change in that from the perfect film, in eV", "rows": ["Zn 60 (4 O and 1 H, was 4 O) 2.01 -0.03 0.01", "In 29 (5 O and 1 H, was 5 O) 2.04 -0.20 -0.03", "O 164 (InGaZn) 2.52 -0.24 -0.28", "O 94 (In2Ga) 2.55 -0.15 -0.20", "O 117 (In4, was In3) 2.64 -0.53 -0.06", "O 105 (In3Zn) 2.68 0.08 -0.03", "O 133 (In3Zn) 2.91 0.10 -0.13", "O 93 (In2Ga) 2.97 -0.25 0.00", "Ga 58 (4 O) 3.19 -0.11 0.00", "O 155 (In4) 3.31 -0.21 0.05", "O 171 (In3Ga) 3.32 -0.29 0.01", "In 28 (6 O) 3.54 0.07 0.03", "In 17 (5 O) 3.57 -0.17 0.04", "O 161 (In2GaZn) 3.74 -0.05 -0.04", "In 9 (5 O) 3.86 -0.11 -0.21", "Zn 65 (4 O) 3.90 0.14 -0.04", "O 170 (In2Zn) 3.92 -0.37 0.01", "In 47 (6 O) 3.95 -0.11 0.07"]}, "initial-state_shifts_in_r²SCAN_of_the_cell's_102_O": {"mean_change_from_the_perfect_film_of_the_11_within_4_Å_eV": -0.09, "greatest_eV": {"here": 0.85, "at_the_same_sites_in_the_perfect_film": 0.87}, "number_over_+0.8_eV": {"here": 1, "at_the_same_sites_in_the_perfect_film": 1}}, "rough_addition_to_the_shifts_beside_the_defect_if_it_were_alone,_with_no_background_or_free_carriers,_as_a_point_charge_in_the_film's_calculated_static_permittivity_eV": -0.18, "mean_seconds_for_one_hole_on_16_vCPUs,_with_the_last_two_starting_from_r²SCAN's_orbitals": {"the start in PBEsol": 278, "r²SCAN": 412, "LAK": 508, "HSE06": 2740}, "run_times": ["r²SCAN ground state, with core levels and field gradients, in VASP, 2 runs (174 to 175 atoms): 696 to 924 s each on 16 vCPUs (AMD EPYC).", "single points with a core hole in r²SCAN, then LAK, then HSE06, in VASP, 2 runs (175 atoms): 3,883 to 3,998 s each on 16 vCPUs (AMD EPYC, Intel Xeon).", "LAK ground state, with core levels and field gradients, in VASP (175 atoms): 769 s on 16 vCPUs (Intel Xeon).", "HSE06 ground state, with core levels and field gradients, in VASP (175 atoms): 2,181 s on 16 vCPUs (Intel Xeon)."]}